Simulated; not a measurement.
{"formula": "Ba3Sr2Ti5O15", "space_group": "C2/m", "property": "the gap in a hybrid that is tuned to an exact condition in this crystal", "method": {"name": "an optimally tuned hybrid, starting from the crystal as relaxed in r²SCAN", "program": "Our DFT code; Quantum ESPRESSO 7.5 and the patched development version 8.0dev_s227 for the tuning; Wannier90 4.0.3", "run_in": "an optimally tuned hybrid with spin–orbit coupling", "in_general": "It is a PBE-based variant of Wing et al.'s hybrid (arXiv:2012.03278). Exact exchange has a share 1/ε∞ at long range. At short range it is tuned until removing an electron from a valence Wannier function costs its level's depth. Elements beyond Ni bring spin–orbit coupling. On 16 simple solids' measured cells, ours missed measured gaps by 0.13 eV on average, 0.4 at worst, allowing for omitted zero-point motion. Quantum ESPRESSO gives the energies, Wannier90 the function, pydefect the images' term and our DFT code the bands. Our own scripts find the share and the function's level and spread, and take spin–orbit coupling and off-mesh edges from a simpler hybrid.", "caveats": ["With r²SCAN's permittivity in place of a hybrid's, this version's gaps lay 0.1 eV under the published method's on average in 16 solids, and 0.3 eV under at most.", "The real crystal has Ba and Sr at random. This is an ordered model of it, in a supercell of five formula units, which isn't cubic."]}, "notes": ["The crystal as relaxed in r²SCAN was calculated, with no atom moved, in a hybrid based on PBE whose share of exact exchange changes smoothly with the distance between electrons, from one value to another, and is half-way at 1.3 Å. That distance, set by a range parameter of 0.2 per bohr, is held fixed. Quantum ESPRESSO and Wannier90 tuned the share, and our DFT code gave the bands.", "The share at short range was tuned on a Wannier function of the topmost isolated valence bands (45 per formula unit), the one whose mean level was highest in a first trial. Its centre is at O, and its spread is 1.65 Å²."], "values": {"band_gap_by_the_optimally_tuned_hybrid_in_eV": 3.42, "excess_of_the_least_direct_gap_over_the_band_gap_by_the_optimally_tuned_hybrid_in_eV": 0.14, "tuned_share_of_exact_exchange_at_short_range_in_%": 20.7, "spread_of_the_Wannier_function_that_it's_tuned_on_in_Å²": 1.65}, "structure": {"cell": {"a": 16.79, "b": 5.602, "c": 6.861, "beta": 105.8}, "sites": [["Ba", "2a", 0, 0, 0], ["Ba", "4i", 0.4002, 0, 0.6016], ["Sr", "4i", 0.1997, 0, 0.8006], ["Ti", "2c", 0, 0, 0.5], ["Ti", "4i", 0.2011, 0, 0.2999], ["Ti", "4i", 0.3978, 0, 0.0995], ["O", "2b", 0, 0.5, 0], ["O", "4f", 0.25, 0.25, 0.5], ["O", "4i", 0.1006, 0, 0.3996], ["O", "4i", 0.2994, 0, 0.1989], ["O", "8j", 0.0523, 0.2475, 0.7002], ["O", "8j", 0.1533, 0.2504, 0.0971]], "relaxed_in": "r²SCAN", "starting_structure": "a guess, made by putting Sr on some of the Ba sites of a supercell of BaTiO3"}, "notes_on_the_results": {"notes": ["At long range the share is 17.0%, the inverse of the electronic permittivity, which by perturbation theory in r²SCAN is 5.89, the mean of the principal values 5.88, 5.89 and 5.89.", "In exact theory, taking an electron out of the highest filled level costs just that level's depth. A solid's bands are too spread out to show whether a hybrid obeys this, so it is asked of the function. In a cell of 50 atoms, with 0.41 eV added for the hole's periodic images, taking the electron out cost 0.10 eV more than the depth at a share of 18%, and 0.24 eV less than the depth at a share of 27%. A straight line through those gives the tuned share, 20.7%. An error of a tenth in the images' term would move that by 1.1 points.", "Band gap in the tuned hybrid, with spin–orbit coupling: 3.42 eV, indirect, from the zone-boundary point k = (1, 0, −0.5) to Γ. The least direct gap is 3.56 eV, at Γ. Without the coupling the band gap is 3.44 eV. The change that the coupling makes was found on a coarser k-mesh. Here k is in the reciprocal axes of the conventional cell."]}, "run_times": {"this_calculation": ["Our DFT code, r²SCAN DFPT permittivity and Born charges with their ground state (25 atoms, 60 k-points, further k-points of its own for the field's response): 89 s on 16 vCPUs (AMD EPYC).", "pydefect, image-charge correction: 2 s on 4 vCPUs (AMD EPYC).", "Our DFT code, PBE-based global hybrid single point with band energies, 2 runs (25 atoms, bands at 10 k-points): 83 s (16 k-points) and 4.4 min (36 k-points) on 16 vCPUs.", "Our DFT code, range-separated hybrid single point, 2 runs (25 atoms): 26 s (16 k-points) and 74 s (36 k-points) on 16 vCPUs (AMD EPYC).", "Our DFT code, r²SCAN+SOC single point with band energies (25 atoms, 24 k-points, with a search for the band edges over many further k-points): 50 s on 16 vCPUs (AMD EPYC).", "Our DFT code, PBE-based global hybrid+SOC single point with band energies (25 atoms, 16 k-points, bands at 2 k-points): 3.3 min on 32 vCPUs (AMD EPYC)."]}}